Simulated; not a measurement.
{"series": "Core levels after adsorption of Hthd on Ru(0001)", "what_changes": "how the surface is ended", "about": "These values are gathered from the members' own records, and the series may have further members that aren't given here. A pair of members is compared in the methods that have both. The methods disagree on it if two put it in opposite orders, each by more than any stated margin, and it's otherwise too close to tell if one is within that margin. Signs are counted likewise. A percentage is null where the mean size is within the margin. Agreement between methods doesn't show that they're right.", "quantities": [{"quantity": "O 1s binding energy from the Fermi level, in eV", "methods_and_checks": ["Plane-wave PAW DFT in VASP 6.6.1, as the difference of total energies with and without a core hole, corrected on a surface for the hole's periodic images. Each functional takes the same structure, which r²SCAN+rVV10 in our DFT code relaxed, mostly from a learned potential's proposal. Each element's binding energies are tied to one measured line, so the functionals' agreement on their size shows little, and it's their changes between members that test them. The runs have a frozen core, and on our test molecules r²SCAN's 2p shifts of Al, Si, P and S were on average 6 to 7% larger than all-electron PySCF's, by up to 0.6 eV, and some metals' were off by as large a share or more. A small shift whose initial- and final-state parts nearly cancel can be off by a larger one. A member with unlike atoms of an element gives the sort that its note names. Unless the quantity names an element, that atom can be of another element from one member to the next, as the one that binds comes first. Outside metals each face has its own zero, its vacuum level, so a change of binding energy between faces includes that of their potentials, and spectra wouldn't show it as it stands. Members can differ in their site and coverage, and their own records have the known errors."], "members": [{"member": "bare Ru(0001)", "note": "1s of O in Hthd, bonded to C, and to Ru of the surface; its sort is unchecked against measurements", "r²SCAN": 530.51, "RPBE": 530.55, "PBEsol": 530.74}, {"member": "Ru(0001), with a quarter layer of O in hcp hollows (2×2)", "note": "1s of O in Hthd, bonded to C, and to Ru of the surface; its sort is unchecked against measurements", "r²SCAN": 531.28, "RPBE": 531.17, "PBEsol": 531.3}], "agreement": {"margin": 0.1, "all methods": {"on_each_member's_sign": {"agree": 2, "disagree": 0}, "on_each_pair's_order": {"agree": 1, "disagree": 0}}, "RPBE against r²SCAN": {"on_each_member's_sign": {"agree": 2, "disagree": 0}, "on_each_pair's_order": {"agree": 1, "disagree": 0}, "mean_difference": -0.035, "mean_absolute_difference_as_percent_of_the_mean_size": 0.0, "mean_absolute_difference_in_changes_between_members_as_percent_of_their_mean_size": 19.5}, "PBEsol against r²SCAN": {"on_each_member's_sign": {"agree": 2, "disagree": 0}, "on_each_pair's_order": {"agree": 1, "disagree": 0}, "mean_difference": 0.125, "mean_absolute_difference_as_percent_of_the_mean_size": 0.0, "mean_absolute_difference_in_changes_between_members_as_percent_of_their_mean_size": 27.3}}}, {"quantity": "shift from free Hthd's O bonded to C, in eV", "methods_and_checks": ["Plane-wave PAW DFT in VASP 6.6.1, as the difference of total energies with and without a core hole, corrected on a surface for the hole's periodic images. Each functional takes the same structure, which r²SCAN+rVV10 in our DFT code relaxed, mostly from a learned potential's proposal. Each element's binding energies are tied to one measured line, so the functionals' agreement on their size shows little, and it's their changes between members that test them. The runs have a frozen core, and on our test molecules r²SCAN's 2p shifts of Al, Si, P and S were on average 6 to 7% larger than all-electron PySCF's, by up to 0.6 eV, and some metals' were off by as large a share or more. A small shift whose initial- and final-state parts nearly cancel can be off by a larger one. A member with unlike atoms of an element gives the sort that its note names. Unless the quantity names an element, that atom can be of another element from one member to the next, as the one that binds comes first. Outside metals each face has its own zero, its vacuum level, so a change of binding energy between faces includes that of their potentials, and spectra wouldn't show it as it stands. Members can differ in their site and coverage, and their own records have the known errors."], "members": [{"member": "bare Ru(0001)", "note": "1s of O in Hthd, bonded to C, and to Ru of the surface; counted from free Hthd's O bonded to C; its sort is unchecked against measurements", "RPBE": -1.43, "PBEsol": -1.17}, {"member": "Ru(0001), with a quarter layer of O in hcp hollows (2×2)", "note": "1s of O in Hthd, bonded to C, and to Ru of the surface; counted from free Hthd's O bonded to C; its sort is unchecked against measurements", "r²SCAN": -0.47, "RPBE": -0.65, "PBEsol": -0.48}]}, {"quantity": "C 1s binding energy from the Fermi level, in eV", "methods_and_checks": ["Plane-wave PAW DFT in VASP 6.6.1, as the difference of total energies with and without a core hole, corrected on a surface for the hole's periodic images. Each functional takes the same structure, which r²SCAN+rVV10 in our DFT code relaxed, mostly from a learned potential's proposal. Each element's binding energies are tied to one measured line, so the functionals' agreement on their size shows little, and it's their changes between members that test them. The runs have a frozen core, and on our test molecules r²SCAN's 2p shifts of Al, Si, P and S were on average 6 to 7% larger than all-electron PySCF's, by up to 0.6 eV, and some metals' were off by as large a share or more. A small shift whose initial- and final-state parts nearly cancel can be off by a larger one. A member with unlike atoms of an element gives the sort that its note names. Unless the quantity names an element, that atom can be of another element from one member to the next, as the one that binds comes first. Outside metals each face has its own zero, its vacuum level, so a change of binding energy between faces includes that of their potentials, and spectra wouldn't show it as it stands. Members can differ in their site and coverage, and their own records have the known errors."], "members": [{"member": "bare Ru(0001)", "note": "1s of C in Hthd, bonded to O and 2 C, and to Ru of the surface; its sort is unchecked against measurements", "r²SCAN": 284.95, "RPBE": 284.99, "PBEsol": 285.14}, {"member": "Ru(0001), with a quarter layer of O in hcp hollows (2×2)", "note": "1s of C in Hthd, bonded to O and 2 C; its sort is unchecked against measurements", "r²SCAN": 285.66, "RPBE": 285.49, "PBEsol": 285.64}], "agreement": {"margin": 0.1, "all methods": {"on_each_member's_sign": {"agree": 2, "disagree": 0}, "on_each_pair's_order": {"agree": 1, "disagree": 0}}, "RPBE against r²SCAN": {"on_each_member's_sign": {"agree": 2, "disagree": 0}, "on_each_pair's_order": {"agree": 1, "disagree": 0}, "mean_difference": -0.065, "mean_absolute_difference_as_percent_of_the_mean_size": 0.0, "mean_absolute_difference_in_changes_between_members_as_percent_of_their_mean_size": 29.6}, "PBEsol against r²SCAN": {"on_each_member's_sign": {"agree": 2, "disagree": 0}, "on_each_pair's_order": {"agree": 1, "disagree": 0}, "mean_difference": 0.085, "mean_absolute_difference_as_percent_of_the_mean_size": 0.0, "mean_absolute_difference_in_changes_between_members_as_percent_of_their_mean_size": 29.6}}}, {"quantity": "shift from free Hthd's C bonded to O and 2 C, in eV", "methods_and_checks": ["Plane-wave PAW DFT in VASP 6.6.1, as the difference of total energies with and without a core hole, corrected on a surface for the hole's periodic images. Each functional takes the same structure, which r²SCAN+rVV10 in our DFT code relaxed, mostly from a learned potential's proposal. Each element's binding energies are tied to one measured line, so the functionals' agreement on their size shows little, and it's their changes between members that test them. The runs have a frozen core, and on our test molecules r²SCAN's 2p shifts of Al, Si, P and S were on average 6 to 7% larger than all-electron PySCF's, by up to 0.6 eV, and some metals' were off by as large a share or more. A small shift whose initial- and final-state parts nearly cancel can be off by a larger one. A member with unlike atoms of an element gives the sort that its note names. Unless the quantity names an element, that atom can be of another element from one member to the next, as the one that binds comes first. Outside metals each face has its own zero, its vacuum level, so a change of binding energy between faces includes that of their potentials, and spectra wouldn't show it as it stands. Members can differ in their site and coverage, and their own records have the known errors."], "members": [{"member": "bare Ru(0001)", "note": "1s of C in Hthd, bonded to O and 2 C, and to Ru of the surface; counted from free Hthd's C bonded to O and 2 C (the mean of 2 such atoms, at 292.26 eV in r²SCAN, which lie from 292.21 to 292.31); its sort is unchecked against measurements", "r²SCAN": -2.26, "RPBE": -2.17, "PBEsol": -1.95}, {"member": "Ru(0001), with a quarter layer of O in hcp hollows (2×2)", "note": "1s of C in Hthd, bonded to O and 2 C; counted from free Hthd's C bonded to O and 2 C (the mean of 2 such atoms, at 292.26 eV in r²SCAN, which lie from 292.21 to 292.31); its sort is unchecked against measurements", "r²SCAN": -1.39, "RPBE": -1.52, "PBEsol": -1.32}], "agreement": {"margin": 0.1, "all methods": {"on_each_member's_sign": {"agree": 2, "disagree": 0}, "on_each_pair's_order": {"agree": 1, "disagree": 0}}, "RPBE against r²SCAN": {"on_each_member's_sign": {"agree": 2, "disagree": 0}, "on_each_pair's_order": {"agree": 1, "disagree": 0}, "mean_difference": -0.02, "mean_absolute_difference_as_percent_of_the_mean_size": 6.0, "mean_absolute_difference_in_changes_between_members_as_percent_of_their_mean_size": 25.3}, "PBEsol against r²SCAN": {"on_each_member's_sign": {"agree": 2, "disagree": 0}, "on_each_pair's_order": {"agree": 1, "disagree": 0}, "mean_difference": 0.19, "mean_absolute_difference_as_percent_of_the_mean_size": 10.4, "mean_absolute_difference_in_changes_between_members_as_percent_of_their_mean_size": 27.6}}}, {"quantity": "shift from free Hthd's O bonded to H and C, in eV", "methods_and_checks": ["Plane-wave PAW DFT in VASP 6.6.1, as the difference of total energies with and without a core hole, corrected on a surface for the hole's periodic images. Each functional takes the same structure, which r²SCAN+rVV10 in our DFT code relaxed, mostly from a learned potential's proposal. Each element's binding energies are tied to one measured line, so the functionals' agreement on their size shows little, and it's their changes between members that test them. The runs have a frozen core, and on our test molecules r²SCAN's 2p shifts of Al, Si, P and S were on average 6 to 7% larger than all-electron PySCF's, by up to 0.6 eV, and some metals' were off by as large a share or more. A small shift whose initial- and final-state parts nearly cancel can be off by a larger one. A member with unlike atoms of an element gives the sort that its note names. Unless the quantity names an element, that atom can be of another element from one member to the next, as the one that binds comes first. Outside metals each face has its own zero, its vacuum level, so a change of binding energy between faces includes that of their potentials, and spectra wouldn't show it as it stands. Members can differ in their site and coverage, and their own records have the known errors."], "members": [{"member": "bare Ru(0001)", "note": "1s of O in Hthd, bonded to H and C, and to Ru of the surface; counted from free Hthd's O bonded to H and C; its sort is unchecked against measurements", "r²SCAN": -1.28, "RPBE": -1.33, "PBEsol": -1.09}, {"member": "Ru(0001), with a quarter layer of O in hcp hollows (2×2)", "note": "1s of O in Hthd, bonded to H and C; counted from free Hthd's O bonded to H and C; its sort is unchecked against measurements", "r²SCAN": -0.34, "RPBE": -0.52, "PBEsol": -0.38}], "agreement": {"margin": 0.1, "all methods": {"on_each_member's_sign": {"agree": 2, "disagree": 0}, "on_each_pair's_order": {"agree": 1, "disagree": 0}}, "RPBE against r²SCAN": {"on_each_member's_sign": {"agree": 2, "disagree": 0}, "on_each_pair's_order": {"agree": 1, "disagree": 0}, "mean_difference": -0.115, "mean_absolute_difference_as_percent_of_the_mean_size": 14.2, "mean_absolute_difference_in_changes_between_members_as_percent_of_their_mean_size": 13.8}, "PBEsol against r²SCAN": {"on_each_member's_sign": {"agree": 2, "disagree": 0}, "on_each_pair's_order": {"agree": 1, "disagree": 0}, "mean_difference": 0.075, "mean_absolute_difference_as_percent_of_the_mean_size": 14.2, "mean_absolute_difference_in_changes_between_members_as_percent_of_their_mean_size": 24.5}}}, {"quantity": "shift from free Hthd's C bonded to H and 2 C, in eV", "methods_and_checks": ["Plane-wave PAW DFT in VASP 6.6.1, as the difference of total energies with and without a core hole, corrected on a surface for the hole's periodic images. Each functional takes the same structure, which r²SCAN+rVV10 in our DFT code relaxed, mostly from a learned potential's proposal. Each element's binding energies are tied to one measured line, so the functionals' agreement on their size shows little, and it's their changes between members that test them. The runs have a frozen core, and on our test molecules r²SCAN's 2p shifts of Al, Si, P and S were on average 6 to 7% larger than all-electron PySCF's, by up to 0.6 eV, and some metals' were off by as large a share or more. A small shift whose initial- and final-state parts nearly cancel can be off by a larger one. A member with unlike atoms of an element gives the sort that its note names. Unless the quantity names an element, that atom can be of another element from one member to the next, as the one that binds comes first. Outside metals each face has its own zero, its vacuum level, so a change of binding energy between faces includes that of their potentials, and spectra wouldn't show it as it stands. Members can differ in their site and coverage, and their own records have the known errors."], "members": [{"member": "bare Ru(0001)", "note": "1s of C in Hthd, bonded to H and 2 C, and to Ru of the surface; counted from free Hthd's C bonded to H and 2 C; its sort is unchecked against measurements", "r²SCAN": -0.48, "RPBE": -0.53, "PBEsol": -0.32}, {"member": "Ru(0001), with a quarter layer of O in hcp hollows (2×2)", "note": "1s of C in Hthd, bonded to H and 2 C; counted from free Hthd's C bonded to H and 2 C; its sort is unchecked against measurements", "r²SCAN": -0.35, "RPBE": -0.52, "PBEsol": -0.39}], "agreement": {"margin": 0.1, "all methods": {"on_each_member's_sign": {"agree": 2, "disagree": 0}, "on_each_pair's_order": {"agree": 0, "disagree": 0, "too_close_to_tell": 1}}, "RPBE against r²SCAN": {"on_each_member's_sign": {"agree": 2, "disagree": 0}, "on_each_pair's_order": {"agree": 0, "disagree": 0, "too_close_to_tell": 1}, "mean_difference": -0.11, "mean_absolute_difference_as_percent_of_the_mean_size": 26.5, "mean_absolute_difference_in_changes_between_members_as_percent_of_their_mean_size": 92.3}, "PBEsol against r²SCAN": {"on_each_member's_sign": {"agree": 2, "disagree": 0}, "on_each_pair's_order": {"agree": 0, "disagree": 0, "too_close_to_tell": 1}, "mean_difference": 0.06, "mean_absolute_difference_as_percent_of_the_mean_size": 24.1, "mean_absolute_difference_in_changes_between_members_as_percent_of_their_mean_size": 153.8}}}, {"quantity": "shift from free Hthd's C bonded to 3 H and C, in eV", "methods_and_checks": ["Plane-wave PAW DFT in VASP 6.6.1, as the difference of total energies with and without a core hole, corrected on a surface for the hole's periodic images. Each functional takes the same structure, which r²SCAN+rVV10 in our DFT code relaxed, mostly from a learned potential's proposal. Each element's binding energies are tied to one measured line, so the functionals' agreement on their size shows little, and it's their changes between members that test them. The runs have a frozen core, and on our test molecules r²SCAN's 2p shifts of Al, Si, P and S were on average 6 to 7% larger than all-electron PySCF's, by up to 0.6 eV, and some metals' were off by as large a share or more. A small shift whose initial- and final-state parts nearly cancel can be off by a larger one. A member with unlike atoms of an element gives the sort that its note names. Unless the quantity names an element, that atom can be of another element from one member to the next, as the one that binds comes first. Outside metals each face has its own zero, its vacuum level, so a change of binding energy between faces includes that of their potentials, and spectra wouldn't show it as it stands. Members can differ in their site and coverage, and their own records have the known errors."], "members": [{"member": "bare Ru(0001)", "note": "1s of C in Hthd, bonded to 3 H and C; counted from free Hthd's C bonded to 3 H and C (the mean of 6 such atoms, at 290.37 eV in r²SCAN, which lie from 290.15 to 290.46); its sort is unchecked against measurements", "r²SCAN": -1.33, "RPBE": -1.44, "PBEsol": -1.29}, {"member": "Ru(0001), with a quarter layer of O in hcp hollows (2×2)", "note": "1s of C in Hthd, bonded to 3 H and C; counted from free Hthd's C bonded to 3 H and C (the mean of 6 such atoms, at 290.37 eV in r²SCAN, which lie from 290.15 to 290.46); its sort is unchecked against measurements", "r²SCAN": -0.31, "RPBE": -0.41, "PBEsol": -0.33}], "agreement": {"margin": 0.1, "all methods": {"on_each_member's_sign": {"agree": 2, "disagree": 0}, "on_each_pair's_order": {"agree": 1, "disagree": 0}}, "RPBE against r²SCAN": {"on_each_member's_sign": {"agree": 2, "disagree": 0}, "on_each_pair's_order": {"agree": 1, "disagree": 0}, "mean_difference": -0.105, "mean_absolute_difference_as_percent_of_the_mean_size": 12.8, "mean_absolute_difference_in_changes_between_members_as_percent_of_their_mean_size": 1.0}, "PBEsol against r²SCAN": {"on_each_member's_sign": {"agree": 2, "disagree": 0}, "on_each_pair's_order": {"agree": 1, "disagree": 0}, "mean_difference": 0.01, "mean_absolute_difference_as_percent_of_the_mean_size": 3.7, "mean_absolute_difference_in_changes_between_members_as_percent_of_their_mean_size": 5.9}}}, {"quantity": "shift from free Hthd's C bonded to 4 C, in eV", "methods_and_checks": ["Plane-wave PAW DFT in VASP 6.6.1, as the difference of total energies with and without a core hole, corrected on a surface for the hole's periodic images. Each functional takes the same structure, which r²SCAN+rVV10 in our DFT code relaxed, mostly from a learned potential's proposal. Each element's binding energies are tied to one measured line, so the functionals' agreement on their size shows little, and it's their changes between members that test them. The runs have a frozen core, and on our test molecules r²SCAN's 2p shifts of Al, Si, P and S were on average 6 to 7% larger than all-electron PySCF's, by up to 0.6 eV, and some metals' were off by as large a share or more. A small shift whose initial- and final-state parts nearly cancel can be off by a larger one. A member with unlike atoms of an element gives the sort that its note names. Unless the quantity names an element, that atom can be of another element from one member to the next, as the one that binds comes first. Outside metals each face has its own zero, its vacuum level, so a change of binding energy between faces includes that of their potentials, and spectra wouldn't show it as it stands. Members can differ in their site and coverage, and their own records have the known errors."], "members": [{"member": "bare Ru(0001)", "note": "1s of C in Hthd, bonded to 4 C; the mean of 1 at -0.81 and 1 at -0.69 in r²SCAN; counted from free Hthd's C bonded to 4 C (the one at 290.72 eV in r²SCAN, 1.53, 1.53, 1.54 and 1.54 Å from its heavy neighbours) and free Hthd's C bonded to 4 C (the one at 290.98 eV in r²SCAN, 1.51, 1.53, 1.54 and 1.54 Å from its heavy neighbours); its sort is unchecked against measurements", "r²SCAN": -0.75, "RPBE": -0.83, "PBEsol": -0.68}, {"member": "Ru(0001), with a quarter layer of O in hcp hollows (2×2)", "note": "1s of C in Hthd, bonded to 4 C; counted from free Hthd's C bonded to 4 C (the one at 290.98 eV in r²SCAN, 1.51, 1.53, 1.54 and 1.54 Å from its heavy neighbours); its sort is unchecked against measurements. Of its like atoms that share a line, only the one with the hole gives the shift. They differ in the gas, so a step to another member can include a change of atom.", "r²SCAN": -0.23, "RPBE": -0.34, "PBEsol": -0.26}], "agreement": {"margin": 0.1, "all methods": {"on_each_member's_sign": {"agree": 2, "disagree": 0}, "on_each_pair's_order": {"agree": 1, "disagree": 0}}, "RPBE against r²SCAN": {"on_each_member's_sign": {"agree": 2, "disagree": 0}, "on_each_pair's_order": {"agree": 1, "disagree": 0}, "mean_difference": -0.095, "mean_absolute_difference_as_percent_of_the_mean_size": 19.4, "mean_absolute_difference_in_changes_between_members_as_percent_of_their_mean_size": 5.8}, "PBEsol against r²SCAN": {"on_each_member's_sign": {"agree": 2, "disagree": 0}, "on_each_pair's_order": {"agree": 1, "disagree": 0}, "mean_difference": 0.02, "mean_absolute_difference_as_percent_of_the_mean_size": 10.2, "mean_absolute_difference_in_changes_between_members_as_percent_of_their_mean_size": 19.2}}}, {"quantity": "shift from the substrate's own line, of a surface atom that the species has changed, in eV", "methods_and_checks": ["Plane-wave PAW DFT in VASP 6.6.1, as the difference of total energies with and without a core hole, corrected on a surface for the hole's periodic images. Each functional takes the same structure, which r²SCAN+rVV10 in our DFT code relaxed, mostly from a learned potential's proposal. Each element's binding energies are tied to one measured line, so the functionals' agreement on their size shows little, and it's their changes between members that test them. The runs have a frozen core, and on our test molecules r²SCAN's 2p shifts of Al, Si, P and S were on average 6 to 7% larger than all-electron PySCF's, by up to 0.6 eV, and some metals' were off by as large a share or more. A small shift whose initial- and final-state parts nearly cancel can be off by a larger one. A member with unlike atoms of an element gives the sort that its note names. Unless the quantity names an element, that atom can be of another element from one member to the next, as the one that binds comes first. Outside metals each face has its own zero, its vacuum level, so a change of binding energy between faces includes that of their potentials, and spectra wouldn't show it as it stands. Members can differ in their site and coverage, and their own records have the known errors."], "members": [{"member": "bare Ru(0001)", "note": "3d5/2 of surface Ru bonded to 9 Ru, and to O of the species; its sort is unchecked against measurements", "r²SCAN": -0.28, "RPBE": -0.28, "PBEsol": -0.24}, {"member": "Ru(0001), with a quarter layer of O in hcp hollows (2×2)", "note": "3d5/2 of surface Ru bonded to O and 9 Ru, and to O of the species; its sort is unchecked against measurements", "r²SCAN": 0.1, "RPBE": 0.08, "PBEsol": 0.1}], "agreement": {"margin": 0.1, "all methods": {"on_each_member's_sign": {"agree": 1, "disagree": 0, "too_close_to_tell": 1}, "on_each_pair's_order": {"agree": 1, "disagree": 0}}, "RPBE against r²SCAN": {"on_each_member's_sign": {"agree": 1, "disagree": 0, "too_close_to_tell": 1}, "on_each_pair's_order": {"agree": 1, "disagree": 0}, "mean_difference": -0.01, "mean_absolute_difference_as_percent_of_the_mean_size": 5.3, "mean_absolute_difference_in_changes_between_members_as_percent_of_their_mean_size": 5.3}, "PBEsol against r²SCAN": {"on_each_member's_sign": {"agree": 1, "disagree": 0, "too_close_to_tell": 1}, "on_each_pair's_order": {"agree": 1, "disagree": 0}, "mean_difference": 0.02, "mean_absolute_difference_as_percent_of_the_mean_size": 10.5, "mean_absolute_difference_in_changes_between_members_as_percent_of_their_mean_size": 10.5}}}]}